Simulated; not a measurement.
{"formula": "Sr2Ag2TeSF2", "space_group": "P4mm", "property": "electronic permittivity and Born charges", "method": {"name": "HSE06 perturbation theory, with the ions held, on the structure from r²SCAN", "program": "dft", "known_error": "In our tests of HSE06 on 19 crystals without moments, the electronic permittivity was typically 2% from the measured one, and at worst 35% too low."}, "notes": ["The indices and the reflectance, at normal incidence, hold well below the gap and above the vibrations, and the polarisability is by Clausius and Mossotti's relation. A single permittivity is a mean over directions, and the single index and the reflectance follow from the mean electronic permittivity. The principal indices are listed lowest first, and the birefringence is their spread.", "Tensors have x along a and y in the plane of a and b, and a Born tensor is that of the atom at its site's listed position, with a row for each direction of the field. An element's sites are numbered in the structure's order.", "The structure's stability wasn't tested in HSE06.", "The values leave out spin–orbit coupling.", "The remaining notes are on the crystal's structure and ground state.", "r²SCAN puts Cu's and Ag's filled d levels too high, so such a compound's gap is typically 0.6 to 1.1 eV too narrow, and can close.", "With spin–orbit coupling a gap in r²SCAN is usually too narrow, so it needn't be nearer the real one than the gap without."], "caution": "Some of these results are doubtful; see the notes after them.", "values": {"electronic_permittivity": 5.03, "refractive_index": 2.24, "principal_refractive_indices": [2.066, 2.326, 2.326], "birefringence": 0.259, "reflectance_below_the_gap": 0.147, "electronic_polarisability_Å3_per_formula_unit": 22.7, "electronic_permittivity_tensor": [[5.41, 0, 0], [0, 5.41, 0], [0, 0, 4.27]], "born_charges_e": [{"site": "Ag", "mean": 0.96, "tensor": [[1.01, 0, 0], [0, 1.25, 0], [0, 0, 0.61]]}, {"site": "Sr1", "mean": 2.93, "tensor": [[2.71, 0, 0], [0, 2.71, 0], [0, 0, 3.36]]}, {"site": "Sr2", "mean": 2.82, "tensor": [[2.63, 0, 0], [0, 2.63, 0], [0, 0, 3.21]]}, {"site": "Te", "mean": -1.9, "tensor": [[-2.17, 0, 0], [0, -2.17, 0], [0, 0, -1.36]]}, {"site": "S", "mean": -2.35, "tensor": [[-2.65, 0, 0], [0, -2.65, 0], [0, 0, -1.74]]}, {"site": "F", "mean": -1.71, "tensor": [[-1.36, 0, 0], [0, -1.42, 0], [0, 0, -2.34]]}]}, "structure": {"cell": {"a": 4.198, "c": 9.432}, "sites": [["Ag", "2c", 0.5, 0, 0], ["Sr", "1a", 0, 0, 0.32], ["Sr", "1b", 0.5, 0.5, 0.6077], ["Te", "1a", 0, 0, 0.7892], ["S", "1b", 0.5, 0.5, 0.181], ["F", "2c", 0.5, 0, 0.4672]], "relaxed_in": "r²SCAN", "starting_structure": "a calculated one from the Open Quantum Materials Database"}, "ground_state": {"method": "r²SCAN", "program": "dft", "energy_above_hull_meV_per_atom": 44, "magnetic_order": "none"}, "notes_on_the_results": {"notes": ["Those differ slightly, which adds to the error of any difference between the runs, and can by itself fail a check.", "The field's k-mesh was a little too coarse. So HSE06's response is corrected by two thirds of the change that r²SCAN shows from that mesh to a converged one, since HSE06's electronic permittivity changed by about that share in our tests. Uncorrected, the mean electronic permittivity is 5.00.", "Where the gap without exact exchange is narrow or closed, as it is here, HSE06's electronic permittivity can be far off."]}, "run_times": {"this_property": ["HSE06 single point (8 atoms, 64 k-points): 11 s on 16 vCPUs (AMD EPYC).", "HSE06 DFPT permittivity and Born charges with their ground state (8 atoms, 64 k-points): 6.2 min on 16 vCPUs (Intel Xeon).", "r²SCAN DFPT permittivity and Born charges with their ground state (8 atoms, 64 k-points): 1.9 min on 4 vCPUs (Intel Xeon).", "r²SCAN DFPT permittivity and Born charges with their ground state (8 atoms, 128 k-points, 432-point k-mesh for the density and further k-points of its own for the field's response): 44 s on 16 vCPUs (Intel Xeon).", "Together these used 2.0 vCPU-hours."]}}